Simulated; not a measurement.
{"formula": "RbKCd2P2", "space_group": "P-3m1", "property": "refractive index and optical absorption", "method": {"name": "r²SCAN+rVV10 by independent particles, moved to HSE06's gap, without excitons, local fields, phonons or spin–orbit coupling", "program": "dft", "known_error": "In our tests on 54 crystals with direct gaps over 1.2 eV, it missed the refractive index measured below the gap by 3% on average, while Abbe numbers were about a quarter too high, and absorption near the edge was often only half the measured."}, "notes": ["The onsets share the error of HSE06's gap. In our tests on 150 semiconductors to which it gave 1 to 4 eV, HSE06 missed the measured gap by 0.3 eV on average, and was up to about 1 eV too narrow in ionic ones."], "caution": "The crystal's structure or ground state is in some doubt; see the notes after the results.", "values": {"refractive_index_at_long_wavelengths": 2.79, "electronic_permittivity": 7.8, "refractive_index_at_589_nm": 2.9, "refractive_index_at_589_nm_by_polarisation": {"across c": 3.13, "along c": 2.43}, "birefringence_at_long_wavelengths": 0.818, "birefringence_at_589_nm": 0.699, "abbe_number": null, "onset_of_direct_absorption_at_1_per_μm_eV": 1.08, "onset_above_band_gap_eV": 0.02, "onset_of_direct_absorption_at_10_per_μm_eV": 1.83, "direct_absorption_at_589_nm_per_μm": 13, "efficiency_of_an_ideal_solar_cell_0.5_μm_thick_by_direct_absorption_percent": 31.1}, "structure": {"cell": {"a": 4.393, "c": 10.134}, "sites": [["Rb", "1a", 0, 0, 0], ["K", "1b", 0, 0, 0.5], ["Cd", "2d", "1/3", "2/3", 0.2606], ["P", "2d", "1/3", "2/3", 0.7409]], "relaxed_in": "r²SCAN+rVV10", "starting_structure": "a calculated one from the Alexandria database"}, "ground_state": {"method": "r²SCAN+rVV10", "program": "dft", "energy_above_hull_meV_per_atom": 13, "magnetic_order": "none"}, "notes_on_the_results": {"notes": ["Every transition is moved up by 0.34 eV, which makes the least direct gap 1.06 eV, as in HSE06. That is also its band gap.", "The transition across r²SCAN+rVV10's least direct gap, at Γ, is allowed: its Kane energy 2|p|²/m is 7.47 eV, as a mean over polarisations (11 across c and 0.00 along c). That is summed over the 2 transitions within about 0.03 eV of the lowest.", "Some polarisation reaches 1 per μm at 1.07 eV, and at 2.50 eV all of them do, a spread of 1.44 eV. By axis, it is first reached at 1.07 eV across c and 2.50 eV along c.", "Up to 8 eV, the mean ε₂, smoothed by 0.1 eV, has peaks of 3.7 at 2.0 eV, 12 at 3.9 eV and 5.5 at 6.6 eV.", "Light of 589 nm lies above the direct gap, so the index there is the real part of a complex one, which we haven't tested and which can change fast with the wavelength. The mean index doesn't rise from 656 nm to 486, where it is 3.07 and 3.06, so it has no Abbe number.", "Sunlight (AM1.5G) offers 45.4 mA/cm² above the band gap of 1.06 eV, of which a film 500 nm thick on a mirror, with no reflection at its front, absorbs 44.2. With only the radiative loss of a perfect absorber with that gap, a film's efficiency would be 31.1%.", "The remaining notes are on the crystal's structure and ground state.", "At its size, the gap in r²SCAN+rVV10 is typically 20 to 40% too narrow, by our tests, and can be under half the real one."]}, "run_times": {"this_property": ["HSE06 single point with band energies (6 atoms, 108 k-points, bands at 1 k-point): 13 s on 16 vCPUs (AMD EPYC).", "r²SCAN+rVV10 single point with independent-particle optics (6 atoms, 243 k-points, 65 bands, k·p interpolation between the k-points): 55 s on 4 vCPUs (Intel Xeon).", "r²SCAN+rVV10 single point with independent-particle optics (6 atoms, 243 k-points, 1 k-point for the optics, 10 empty bands): 24 s on 4 vCPUs (Intel Xeon).", "Together these used 8.7 vCPU-minutes."]}}